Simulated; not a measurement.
{"formula": "KReO4", "space_group": "I4_1/a", "property": "dielectric response", "method": {"name": "r²SCAN perturbation theory, at 0 K", "program": "dft", "known_error": "In our tests against measurements, in r²SCAN, electronic permittivities under 5, in transition metals' compounds, were typically 10% off (4 crystals), and static ones under 20 were 4% off (85, mostly measured at room temperature)."}, "notes": ["The indices and the reflectance, at normal incidence, hold well below the gap and above the vibrations, and the polarisability is by Clausius and Mossotti's relation. A single permittivity is a mean over directions, and the single index and the reflectance follow from the mean electronic permittivity. The principal indices are listed lowest first, and the birefringence is their spread.", "Tensors have x along a and y in the plane of a and b, and a Born tensor is that of the atom at its site's listed position, with a row for each direction of the field.", "The listed frequencies are harmonic, at Γ and transverse, with each degenerate set given once. Stability away from Γ wasn't calculated.", "The values leave out spin–orbit coupling.", "The remaining notes are on the crystal's structure and ground state.", "The gap in r²SCAN is typically 20 to 30% too narrow, by our tests."], "structure": {"origin_choice": 2, "cell": {"a": 5.697, "c": 12.506}, "sites": [["K", "4a", 0, 0.25, 0.125], ["Re", "4b", 0, 0.25, 0.625], ["O", "16f", 0.1243, 0.0334, 0.7038]], "relaxed_in": "r²SCAN", "starting_structure": "a measured one from the Crystallography Open Database"}, "values": {"static_permittivity": 5.1, "electronic_permittivity": 2.64, "ionic_permittivity": 2.45, "refractive_index": 1.63, "principal_refractive_indices": [1.613, 1.613, 1.652], "birefringence": 0.04, "reflectance_below_the_gap": 0.057, "electronic_polarisability_Å3_per_formula_unit": 8.58, "static_permittivity_tensor": [[5.32, 0, 0], [0, 5.32, 0], [0, 0, 4.66]], "electronic_permittivity_tensor": [[2.6, 0, 0], [0, 2.6, 0], [0, 0, 2.73]], "born_charges_e": [{"site": "K", "mean": 1.35, "tensor": [[1.38, -0.06, 0], [0.06, 1.38, 0], [0, 0, 1.29]]}, {"site": "Re", "mean": 3.43, "tensor": [[3.23, 0.15, 0], [-0.15, 3.23, 0], [0, 0, 3.82]]}, {"site": "O", "mean": -1.2, "tensor": [[-0.93, 0.48, -0.5], [0.52, -1.38, 0.61], [-0.45, 0.7, -1.28]]}], "infrared_active_frequencies_cm-1": [92, 125, 130, 300, 316, 371, 912, 923], "permittivity_that_each_adds": [0.47, 1.01, 0.4, 0.12, 0.14, 0.01, 0.11, 0.18], "other_optical_frequencies_cm-1": [56, 73, 112, 135, 145, 160, 162, 332, 343, 358, 361, 364, 912, 939, 996, 998], "highest_polar_longitudinal_frequency_cm-1": 972}, "measured": ["Measured: refractive index 1.643 (tetragonal, at 589 nm)."], "ground_state": {"method": "r²SCAN", "program": "dft", "energy_above_hull_meV_per_atom": 0, "magnetic_order": "none"}, "notes_on_the_results": {"notes": ["Of the 2.45 that the ions add to the mean permittivity, 1.01 comes from the vibration at 125 cm⁻¹ (kinetic energy 78% K, 12% O and 10% Re), 0.47 from that at 92 cm⁻¹ (91% O) and 0.40 from that at 130 cm⁻¹ (86% K and 12% Re). The polar vibrations' mean frequency, weighted by what each adds and taken over inverse squares, is 129 cm⁻¹.", "The lowest optical vibration's kinetic energy is 75% Re and 19% O, and the highest one's 100% O.", "The structure's symmetry forbids piezoelectricity.", "The remaining notes are on the crystal's structure and ground state.", "The crystal's relaxation began in space group I4_1 with 12 atoms in the primitive cell, and ended within 0.03 Å of the higher symmetry of space group I4_1/a.", "An estimate puts this formula's other structure higher. It rests on a stored DFT result in the DFT code's r²SCAN+rVV10, shifted by a fit to the scale of the DFT code's r²SCAN. Only the shift depends on a structure that a learned potential relaxed."]}, "run_times": {"this_property": ["r²SCAN DFPT Γ-point phonons, permittivity and Born charges with their ground state (12 atoms, 4×4×4 k-mesh, further k-points of its own for the field's response): 20 s on 16 vCPUs (AMD EPYC)."]}}